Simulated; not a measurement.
{"formula": "CdIn2Te4", "space_group": "I-4", "property": "relaxed structure and ground state", "method": {"name": "BLYP", "program": "dft", "in_general": "The crystal is relaxed with density functional theory in a plane-wave PAW code, using BLYP, a GGA functional, with spin. DFT starts from a learned potential's guess (PET-MAD or PET-OMat) where that lies near the starting structure, and from the starting structure too where the guess goes far. A few collinear magnetic orders are tried wherever a moment survives, and the relaxation keeps the starting symmetry unless such an order lowers it. All this is at 0 K, for perfectly ordered crystals, without zero-point energy, spin–orbit coupling, a Hubbard U or long-range dispersion forces.", "caveats": ["Spin–orbit coupling, which is left out, may narrow this gap. In our tests on 257 tellurides, pooled over methods from PBE and r²SCAN to hybrids and G₀W₀, it took 0.2 eV off the gap in the median, and up to 0.6."]}, "structure": {"cell": {"a": 6.614, "c": 13.069}, "sites": [["Cd", "2a", 0, 0, 0], ["In", "2b", 0, 0, 0.5], ["In", "2c", 0, 0.5, 0.25], ["Te", "8g", 0.2328, 0.262, 0.6337]], "relaxed_in": "BLYP", "starting_structure": "a measured one from the Crystallography Open Database", "before_relaxation": {"space_group": "I-4", "cell": {"a": 6.205, "c": 12.401}, "sites": [["Cd", "2a", 0, 0, 0], ["In", "2b", 0, 0, 0.5], ["In", "2c", 0, 0.5, 0.25], ["Te", "8g", 0.24, 0.26, 0.63]]}}, "values": {"volume_Å3_per_atom": 40.83, "density_g_per_cm3": 4.95, "formation_energy_eV_per_atom": -0.459, "band_gap_eV": 0.67, "least_direct_gap_eV": 0.67, "magnetic_order": "none"}, "measured": ["Measured at an unlisted temperature: a = 6.205 Å and c = 12.401 Å (Hahn et al., Zeitschrift für anorganische und allgemeine Chemie 279, 241, 1955; COD 1537379). The relaxed volume is 19.7% larger. In the measured cell, the relaxed fractional coordinates put every atom within 0.07 Å of its measured place."], "notes_on_the_results": {"notes": ["Relaxed CdIn₂Te₄: space group I-4, 7 atoms in the primitive cell, 40.83 Å³ per atom, 4.95 g/cm³", "Neighbours: Cd has 4 Te at 2.94 Å [CdTe₄ tetrahedron]. In1 has 4 Te at 2.90 Å [InTe₄ tetrahedron]. In2 has 4 Te at 2.90 Å [InTe₄ tetrahedron, angles 106 to 117°]. Te has 2 In at 2.90 Å and 1 Cd at 2.94 Å.", "Formation energy: −0.459 eV per atom, from hcp Cd (space group P6_3/mmc), tetragonal In (space group I4/mmm) and trigonal Te (space group P3_121).", "Magnetism: no moments survive from a start with parallel spins.", "Band gap (BLYP): 0.67 eV, direct, at Γ. Spin–orbit coupling, which is left out, may narrow this gap. In our tests on 257 tellurides, pooled over methods from PBE and r²SCAN to hybrids and G₀W₀, it took 0.2 eV off the gap in the median, and up to 0.6."]}, "run_times": {"this_calculation": ["BLYP single point, 2 runs (7 atoms): 12 s (36 k-points, spin-polarised) and 12 s (128 k-points) on 4 vCPUs (Intel Xeon).", "BLYP relaxation, 2 runs (7 atoms): 18 s (128 k-points, 2 steps) and 21 s (75 k-points, 7 steps) on 4 vCPUs (Intel Xeon).", "BLYP single point with band energies, 2 runs (7 atoms, 75 k-points): 7 s (bands at 3 k-points) and 27 s (bands at 80 k-points) on 4 vCPUs (Intel Xeon).", "Together these used 6.5 vCPU-minutes."]}}